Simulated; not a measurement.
{"material": "amorphous Ge₃₂As₁₃Se₅₅", "nominal_atomic_percent": {"As": 13.0, "Ge": 32.0, "Se": 55.0}, "how_its_cells_were_made": "A learned potential (a NEP) cooled 6 melts of about 100 atoms (starting temperature 1200 K) at 0.7 K/ps, under 0.3 GPa, and another, PET-MAD, annealed them. VASP, in r²SCAN+rVV10 without spin, then relaxed each glass's atoms and volume at 0 K. The melts were cooled under a load, which was chosen to bring six trial glasses near their measured densities. So fast a quench leaves more disorder than a real glass has, and the composition may really crystallise or unmix.", "cell": "Number 4 of 6. One cell's values scatter about the glass's.", "atoms_in_the_cell": {"As": 14, "Ge": 32, "Se": 56}, "structure": {"method": "A learned potential's quench, last relaxed in r²SCAN+rVV10 by our DFT code.", "cubic_cell_side_angstrom": 14.229, "positions_angstrom": {"As": [[3.54, 4.9, 10.7], [13.96, 5.34, 6.87], [0.31, 4.36, 1.25], [0.71, 8.39, 8.53], [3.26, 4.49, 8.19], [5.43, 12.59, 9.64], [7.98, 7.73, 5.33], [13.87, 3.93, 4.75], [1.15, 5.39, 3.4], [13.98, 7.43, 3.33], [10.04, 3.46, 13.83], [13.32, 9.93, 0.62], [1.55, 6.0, 14.07], [1.24, 9.3, 4.32]], "Ge": [[8.56, 5.55, 4.44], [5.84, 6.77, 6.01], [6.29, 4.76, 12.65], [2.94, 11.57, 1.28], [10.81, 11.53, 2.65], [11.28, 0.25, 6.4], [11.86, 5.96, 4.36], [6.19, 2.98, 7.15], [6.57, 10.37, 9.91], [6.98, 11.19, 13.79], [4.41, 9.88, 5.02], [10.36, 0.0, 1.15], [0.79, 9.48, 11.24], [7.93, 0.03, 8.44], [12.86, 7.28, 9.56], [4.49, 4.04, 0.35], [4.41, 9.62, 12.46], [11.06, 1.62, 12.56], [2.29, 13.13, 4.3], [14.14, 4.09, 10.81], [8.75, 13.01, 4.95], [14.07, 7.52, 0.88], [9.17, 7.9, 9.11], [13.94, 12.59, 12.3], [3.58, 0.61, 1.18], [0.38, 12.23, 8.92], [13.27, 1.36, 10.31], [8.37, 8.25, 12.77], [0.17, 0.78, 6.47], [7.12, 1.55, 0.75], [10.36, 6.43, 7.47], [6.53, 4.23, 3.92]], "Se": [[4.11, 2.24, 8.03], [10.02, 5.89, 2.66], [10.52, 11.19, 4.92], [12.36, 13.17, 1.87], [4.64, 5.57, 4.37], [11.12, 9.46, 1.47], [9.87, 13.85, 13.11], [4.41, 13.27, 2.81], [10.24, 2.35, 1.7], [11.19, 9.0, 9.83], [6.49, 10.6, 4.11], [12.59, 5.65, 0.59], [1.71, 13.62, 0.46], [8.18, 2.36, 8.29], [4.82, 8.77, 10.32], [12.65, 12.96, 10.09], [13.13, 13.16, 5.68], [13.33, 1.35, 12.98], [5.46, 3.49, 10.82], [5.12, 0.96, 13.65], [12.82, 10.17, 12.5], [11.59, 7.81, 6.01], [1.42, 2.16, 5.03], [7.23, 13.81, 10.66], [4.48, 8.46, 6.94], [8.05, 6.73, 10.84], [4.86, 11.93, 12.65], [0.03, 6.55, 11.35], [2.05, 3.32, 11.72], [0.92, 11.34, 2.97], [3.15, 2.79, 2.0], [12.54, 1.99, 7.44], [7.9, 2.73, 12.86], [6.12, 13.25, 7.33], [10.85, 1.96, 10.27], [3.31, 8.66, 3.31], [0.95, 3.78, 8.37], [9.91, 13.05, 7.78], [1.43, 6.96, 6.54], [11.57, 5.3, 9.2], [6.24, 2.12, 4.92], [6.05, 8.75, 13.99], [13.98, 10.38, 7.51], [1.66, 14.07, 8.07], [9.93, 4.51, 6.1], [8.28, 10.52, 11.64], [8.74, 12.76, 2.16], [2.22, 9.16, 13.25], [1.82, 11.8, 10.77], [7.26, 8.57, 3.2], [7.91, 9.67, 8.08], [6.73, 4.06, 1.57], [3.64, 6.26, 0.98], [6.44, 5.29, 7.81], [9.96, 1.0, 4.69], [3.3, 11.66, 6.03]]}}, "density": {"method": "The volume that VASP's r²SCAN+rVV10 gave after the learned potential's quench.", "known_error": "It was about 4% under the measured density in 32 chalcogenide glasses and films.", "g_per_cm3": 4.49}, "thermal_conductivity": {"method": "Calculated by the harmonic theory of Allen and Feldman, in r²SCAN+rVV10 without spin, by our plane-wave PAW DFT code. That relaxed the cell's atoms again at its volume, to 0.003 eV/Å, and found its force constants by perturbation theory, at 300 eV and Γ. They were interpolated to 4×4×4 wavevectors, with the long-ranged forces of the Born charges. A mode's diffusivity sums its couplings to the others by the heat flux, and we gave that sum's delta function a Gaussian's standard deviation of 0.41 meV, which is four spacings of the lower half of the modes. The modes have Bose–Einstein statistics, and the structure is frozen at every temperature. Anharmonicity, the long free paths of sound waves, any electrons' heat and a film's interfaces are left out.", "known_error": "It usually reads low, and it failed its check on changes. For about 35 chalcogenide glasses and films at room temperature, it gave a median of about 0.75 of the measured value, and 0.6 to 1.15 for eight in ten. Most bulk selenides read about 0.7, as did Ge₂Sb₂Te₅, the best-measured film, while one laboratory's films and two Te-rich glasses mostly read high. It followed the changes among bulk Ge–Ga–Se glasses, but among like tellurides it did worse than assuming none. Other temperatures are unchecked, and many such glasses soften or crystallise below 600 K.", "at_300_k_w_per_m_k": 0.16, "along_x_y_and_z_at_300_k_w_per_m_k": [0.161, 0.162, 0.157], "by_temperature_w_per_m_k": {"100 K": 0.143, "150 K": 0.152, "200 K": 0.157, "250 K": 0.159, "300 K": 0.16, "400 K": 0.161, "500 K": 0.162, "600 K": 0.162}}, "dielectric_response": {"method": "Perturbation theory in r²SCAN+rVV10 by our DFT code, on one shifted k-point, with the ions' part from the harmonic modes at Γ. One soft mode can dominate that part in a cell.", "known_error": "These weren't checked against measurements, and defect levels in a quenched cell's gap can inflate them. In 99 chalcogenide cells the electronic constant was a median 6% above that of a method in VASP, and the static one 9%.", "electronic_dielectric_constant": 8.56, "static_dielectric_constant": 15.1, "mean_born_charges_e": {"As": 0.85, "Ge": 2.23, "Se": -1.49}}, "run_times": ["r²SCAN+rVV10 relaxation, perturbation theory with a field and Allen–Feldman sums in our DFT code (102 atoms): 1,266 s on 16 vCPUs (AMD EPYC)."]}